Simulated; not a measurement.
{"property": "hyperfine couplings of a paramagnetic defect, as ESR and ENDOR would see them", "host": "α-quartz SiO₂", "formula": "SiO2", "defect": "Hf on a site of Si next to N on a site of O", "symbol": "Hf_Si–N_O", "charge": 2, "spin_S": "1/2", "method": "Every coupling is calculated by DFT, and not measured, in the plane-wave PAW program VASP 6.6.1 (a patched build), with the tensors as in Szász, Hornos, Marsman and Gali (Phys. Rev. B 88, 075202). Each is under its method's name: the screened hybrid HSE06; DD-PBE0, an unscreened hybrid with a share of 1/ε∞ = 0.417 of exact exchange (with ε∞ from r²SCAN in our DFT code); the meta-GGA r²SCAN; or the GGA PBEsol. With less exact exchange a trapped carrier tends to spread further. The cell has 144 sites, on r²SCAN's lattice from our DFT code, with the Γ point alone, a cutoff of 400 eV and the PAW files Hf_sv, N, O and Si_GW. The starting structure and the spin came from an earlier search over sites, shapes and spins, in r²SCAN and HSE06 in our DFT code. HSE06 relaxed it at that spin, aiming at forces under 0.05 eV/Å. Each method was then made self-consistent at that one structure and spin, from HSE06's orbitals. The contact term includes VASP's perturbative term for the core's polarisation at N and O, which VASP finds with a GGA's potential in every method. It leaves out the frozen core's polarisation at Hf and Si. No quadrupole coupling is given for Hf, as the field gradient there depends too much on the PAW file or on spin–orbit coupling. The calculation is scalar-relativistic, with no spin–orbit coupling, and so has no g shift and no orbital term. It has no vibrations either. Nuclear spins, moments and abundances are from EasySpin's table, after Stone (IAEA INDC(NDS)-0658 and 0650).", "lab_check": "For nuclei other than transition-metal guests' own, the method passed its check against 73 measured couplings of 45 centres: HSE06's median error in a coupling's size was 7%, with 65 within 30%. DD-PBE0's was 7%, r²SCAN's 10% and PBEsol's 19%. HSE06's median error in 16 measured quadrupole couplings' sizes was 8%, and 58 of 71 centres had the point group of their source's model. Signs weren't checked, and many of the measured values were read from abstracts or from others' tables. Another 8 measured centres have no finished calculation.", "known_error": "In tests in HSE06 on a few centres, the largest coupling of the atom with the most spin changed by up to 7% in a cell twice as large (5 centres, in SiC, AlN, Si₃N₄ and HfO₂), by up to 3% with a higher cutoff and finer grids (9 centres), and by under 1% when relaxed further (10). In the first two of those tests, weaker couplings changed by up to 11% and 6%. All of those were at the Γ point. For five more centres in smaller cells of InGaZnO₄, In₂O₃ and ZnO, three of them at a mean-value point, the higher cutoff and finer grids changed none by over 4%. In narrower gaps the spin reaches further, and the errors are larger: for Se⁺ in Si, in PBEsol, 512 sites on a mesh changed the nearest Si's coupling by about 20%, and a weaker one by over a factor of two. Each PAW file was tested on a few small radicals or free ions, against all-electron X2C in PySCF in the same functional, with the coupling's operator by our own code. Each isotope below has VASP's error in a for the worst test with s-like spin, and for the worst with pure p or d spin, whose a comes from polarisation alone, where there was such a test. Those errors are percentages of the all-electron HSE06 value, and a positive one lies on the side away from zero. With p or d spin, much of r²SCAN's and PBEsol's difference from HSE06 in a is this error in the core's treatment, so b and the atoms' spins compare the functionals more fairly. The field gradients weren't tested in that way. Quadrupole couplings of B, Zn, Ga, Ge and In may be somewhat off. Searching 61 defects again, with three times the random moves, found a lower state at 7 of their 183 stable charges (4%).", "definitions": "Couplings are for H = S·A·I, with the state's whole spin S, and include the sign of the isotope's magnetic moment. The isotropic part a is the contact term. The axial part b is half of the dipolar principal value of largest size, so an axial tensor has a + 2b along its axis and a − b across it. At g = 2, 28.0 MHz splits a line by 1 mT. Vzz is the electric field gradient's principal value of largest size, and η is |Vxx − Vyy|/|Vzz|. In the methods other than HSE06, b and Vzz are from the principal values whose axes lie nearest to HSE06's. An atom's spin is the net spin, in electrons, of all the space that is nearer to it than to any other atom, so a vacancy's is shared among its neighbours. The parts by angular momentum are those within its PAW sphere, which misses much of a diffuse orbital and can take in some of a neighbour's. Places are in Å from the defect's middle. They and the axes are in the Cartesian frame of the primitive cell below. A small v is a vacancy.", "structure_in_HSE06": {"in_words": "One Hf lies between the sites, with 5 O at 1.87 to 2.47 Å and 1 N at 2.15 Å. One N lies 0.68 Å from a 2-fold site of O, with 1 O at 1.32 Å, 1 Si at 1.80 Å and 1 Hf at 2.15 Å. A 4-fold site of Si is empty, 1.68 Å from the Hf and 1.47 Å from the N. Those two atoms are 2.15 Å apart.", "atoms_as_element_x_y_z_spin": ["Hf 1.03 0.26 -0.54 0.01", "N -1.00 0.40 0.15 0.61", "O -1.26 -0.52 1.06 0.29", "Si -1.82 1.28 -1.19 0.01", "O 0.50 -1.44 -1.20 0.02", "O 1.73 -0.33 1.10 0.00", "O 2.65 0.07 -2.02 0.00", "O -0.36 1.77 -1.92 0.01"]}, "spin_on_all_atoms_by_element": {"HSE06": {"Hf": 0.01, "N": 0.61, "O": 0.37, "Si": 0.01}, "DD-PBE0": {"Hf": 0.0, "N": 0.65, "O": 0.34, "Si": 0.01}, "r²SCAN": {"Hf": 0.0, "N": 0.6, "O": 0.38, "Si": 0.01}, "PBEsol": {"Hf": 0.01, "N": 0.55, "O": 0.42, "Si": 0.02}}, "isotopes": {"¹⁴N": {"I": "1", "γ/2π_MHz/T": 3.078, "Q_barn": 0.02044, "natural_abundance_percent": 99.632, "tests_on_radicals": {"with s-like spin": {"all_electron_a_in_HSE06_MHz": 127, "VASP's_error_percent": {"HSE06": 2, "r²SCAN": 13, "PBEsol": 5}}, "with pure p spin": {"all_electron_a_in_HSE06_MHz": 26.2, "VASP's_error_percent": {"HSE06": 6, "r²SCAN": 67, "PBEsol": 22}}, "VASP's_error_in_b_in_HSE06_percent": 3}}, "¹⁷⁷Hf": {"I": "7/2", "γ/2π_MHz/T": 1.728, "Q_barn": 3.37, "natural_abundance_percent": 18.6, "tests_on_radicals": {"with pure d spin": "none", "with s-like spin": {"all_electron_a_in_HSE06_MHz": 511, "VASP's_error_percent": {"HSE06": 10, "r²SCAN": 10, "PBEsol": 12}}, "VASP's_error_in_b_in_HSE06_percent": -7}}, "¹⁷O": {"I": "5/2", "γ/2π_MHz/T": -5.774, "Q_barn": -0.0256, "natural_abundance_percent": 0.038, "tests_on_radicals": {"with s-like spin": {"all_electron_a_in_HSE06_MHz": -275, "VASP's_error_percent": {"HSE06": 3, "r²SCAN": 15, "PBEsol": 6}}, "with pure p spin": {"all_electron_a_in_HSE06_MHz": -58.8, "VASP's_error_percent": {"HSE06": 5, "r²SCAN": 69, "PBEsol": 19}}, "VASP's_error_in_b_in_HSE06_percent": 2}}, "²⁹Si": {"I": "1/2", "γ/2π_MHz/T": -8.465, "natural_abundance_percent": 4.6832, "tests_on_radicals": {"with s-like spin": {"all_electron_a_in_HSE06_MHz": -416, "VASP's_error_percent": {"HSE06": 1, "r²SCAN": -5, "PBEsol": 2}}, "with pure p spin": {"all_electron_a_in_HSE06_MHz": -145, "VASP's_error_percent": {"HSE06": 3, "r²SCAN": -15, "PBEsol": 8}}, "VASP's_error_in_b_in_HSE06_percent": -1}}}, "about_the_shells": "No symmetry was imposed on the runs. The approximate point group has those of the crystal's operations that keep the nearby atoms within 0.07 Å (0.2 Å in a flexible network, if its bonds match), and the main spins and their couplings within 15%, in HSE06 or on a mesh if one was run. Spins and tensors are averaged over it, since the supercell and its k-point often have less symmetry than the defect. Where they split like nuclei by more than that, the group found is too low. A shell is the nuclei of one element that lie about as far from the defect's middle and whose principal values match within about 5% of the largest, by symmetry or by chance. Its values are their mean, and its place, neighbours and axis are those of one of them. Only the defect's own atoms, those with the most spin and the most strongly coupled are given, and none that lies nearly as close to the defect's image in the next cell. The values are for one frozen structure, whose spin can be gathered on fewer atoms than ESR finds. A real centre that hops or tunnels between like distortions shows their average, and one on another of the host's sites may differ.", "approximate_point_group": "C1", "shells": [{"nucleus": "¹⁴N", "count": 1, "role": "the defect's own and the one with the most spin in HSE06", "place_Å": "-1.00 0.40 0.15", "neighbours": "1 O at 1.32 Å, 1 Si at 1.80 Å and 1 Hf at 2.15 Å", "spin_on_each_atom": {"HSE06": 0.612, "DD-PBE0": 0.645, "r²SCAN": 0.602, "PBEsol": 0.548}, "spin_in_its_sphere_in_HSE06": {"s": 0.018, "p": 0.396}, "isotropic_a_MHz": {"HSE06": 29.6, "DD-PBE0": 37.3, "r²SCAN": 46.0, "PBEsol": 17.6}, "core's_part_of_a_in_HSE06_MHz": -31.2, "axial_b_MHz": {"HSE06": 31.7, "DD-PBE0": 33.4, "r²SCAN": 32.0, "PBEsol": 27.8}, "principal_values_in_HSE06_MHz": [93.0, -2.87, -1.34], "axis_of_b_in_HSE06": "0.07 0.75 0.66", "quadrupole_coupling_eQVzz/h_MHz": {"HSE06": -5.5, "DD-PBE0": -5.64, "r²SCAN": -5.56, "PBEsol": -5.18}, "η_in_HSE06": 0.72}, {"nucleus": "¹⁷⁷Hf", "count": 1, "role": "the defect's own", "place_Å": "1.03 0.26 -0.54", "from_the_nearest_atom_with_the_most_spin_Å": 2.15, "neighbours": "5 O at 1.87 to 2.47 Å and 1 N at 2.15 Å", "spin_on_each_atom": {"HSE06": 0.005, "DD-PBE0": 0.003, "r²SCAN": 0.004, "PBEsol": 0.01}, "spin_in_its_sphere_in_HSE06": {"s": -0.001, "d": 0.001}, "isotropic_a_MHz": {"HSE06": -25.3, "DD-PBE0": -28.8, "r²SCAN": -27.0, "PBEsol": -21.4}, "axial_b_MHz": {"HSE06": 1.87, "DD-PBE0": 1.87, "r²SCAN": 1.79, "PBEsol": 1.98}, "principal_values_in_HSE06_MHz": [-27.8, -26.5, -21.6], "axis_of_b_in_HSE06": "0.48 0.72 0.50"}, {"nucleus": "¹⁷O", "count": 1, "place_Å": "-1.26 -0.52 1.06", "from_the_nearest_atom_with_the_most_spin_Å": 1.32, "neighbours": "1 N at 1.32 Å and 1 Si at 1.74 Å", "spin_on_each_atom": {"HSE06": 0.289, "DD-PBE0": 0.277, "r²SCAN": 0.283, "PBEsol": 0.295}, "spin_in_its_sphere_in_HSE06": {"s": 0.006, "p": 0.236}, "isotropic_a_MHz": {"HSE06": -33.5, "DD-PBE0": -43.8, "r²SCAN": -47.3, "PBEsol": -15.0}, "core's_part_of_a_in_HSE06_MHz": 42.5, "axial_b_MHz": {"HSE06": -52.9, "DD-PBE0": -52.3, "r²SCAN": -51.6, "PBEsol": -51.0}, "principal_values_in_HSE06_MHz": [-139, 21.2, 17.7], "axis_of_b_in_HSE06": "0.15 0.75 0.65", "quadrupole_coupling_eQVzz/h_MHz": {"HSE06": -12.7, "DD-PBE0": -13.1, "r²SCAN": -12.8, "PBEsol": -12.1}, "η_in_HSE06": 0.58}, {"nucleus": "²⁹Si", "count": 1, "place_Å": "-1.82 1.28 -1.19", "from_the_nearest_atom_with_the_most_spin_Å": 1.8, "neighbours": "3 O at 1.58 to 1.70 Å and 1 N at 1.80 Å", "spin_on_each_atom": {"HSE06": 0.011, "DD-PBE0": 0.01, "r²SCAN": 0.007, "PBEsol": 0.012}, "spin_in_its_sphere_in_HSE06": {"s": -0.002, "p": -0.003, "d": 0.005}, "isotropic_a_MHz": {"HSE06": 15.5, "DD-PBE0": 19.7, "r²SCAN": 17.3, "PBEsol": 10.6}, "axial_b_MHz": {"HSE06": -1.61, "DD-PBE0": -1.58, "r²SCAN": -1.5, "PBEsol": -1.57}, "principal_values_in_HSE06_MHz": [17.7, 16.5, 12.3], "axis_of_b_in_HSE06": "-0.49 0.85 -0.19"}, {"nucleus": "¹⁷O", "count": 1, "place_Å": "-2.59 0.25 -2.10", "from_the_nearest_atom_with_the_most_spin_Å": 2.76, "neighbours": "2 Si at 1.58 to 1.64 Å", "spin_on_each_atom": {"HSE06": 0.02, "DD-PBE0": 0.017, "r²SCAN": 0.024, "PBEsol": 0.028}, "spin_in_its_sphere_in_HSE06": {"s": 0.001, "p": 0.017}, "isotropic_a_MHz": {"HSE06": -4.42, "DD-PBE0": -4.87, "r²SCAN": -5.46, "PBEsol": -3.47}, "core's_part_of_a_in_HSE06_MHz": 2.98, "axial_b_MHz": {"HSE06": -3.92, "DD-PBE0": -3.51, "r²SCAN": -4.71, "PBEsol": -5.04}, "principal_values_in_HSE06_MHz": [-12.3, -0.53, -0.46], "axis_of_b_in_HSE06": "0.65 -0.32 0.69", "quadrupole_coupling_eQVzz/h_MHz": {"HSE06": -5.42, "DD-PBE0": -5.54, "r²SCAN": -5.13, "PBEsol": -5.07}, "η_in_HSE06": 0.08}, {"nucleus": "¹⁷O", "count": 1, "place_Å": "0.50 -1.44 -1.20", "from_the_nearest_atom_with_the_most_spin_Å": 2.74, "neighbours": "1 Si at 1.63 Å and 1 Hf at 1.91 Å", "spin_on_each_atom": {"HSE06": 0.02, "DD-PBE0": 0.017, "r²SCAN": 0.024, "PBEsol": 0.028}, "spin_in_its_sphere_in_HSE06": {"s": 0.001, "p": 0.016}, "isotropic_a_MHz": {"HSE06": -5.79, "DD-PBE0": -5.99, "r²SCAN": -7.85, "PBEsol": -5.55}, "core's_part_of_a_in_HSE06_MHz": 2.56, "axial_b_MHz": {"HSE06": -3.19, "DD-PBE0": -2.79, "r²SCAN": -3.8, "PBEsol": -4.25}, "principal_values_in_HSE06_MHz": [-12.2, -2.87, -2.33], "axis_of_b_in_HSE06": "0.98 -0.16 -0.10", "quadrupole_coupling_eQVzz/h_MHz": {"HSE06": -3.09, "DD-PBE0": -3.22, "r²SCAN": -2.85, "PBEsol": -2.76}, "η_in_HSE06": 0.54}, {"nucleus": "²⁹Si", "count": 1, "place_Å": "-2.68 -0.65 2.04", "from_the_nearest_atom_with_the_most_spin_Å": 2.74, "neighbours": "4 O at 1.58 to 1.74 Å", "spin_on_each_atom": {"HSE06": 0.003, "DD-PBE0": 0.002, "r²SCAN": 0.003, "PBEsol": 0.004}, "spin_in_its_sphere_in_HSE06": {"s": -0.001, "p": -0.001, "d": 0.002}, "isotropic_a_MHz": {"HSE06": 6.27, "DD-PBE0": 6.72, "r²SCAN": 7.09, "PBEsol": 6.38}, "axial_b_MHz": {"HSE06": -1.11, "DD-PBE0": -1.07, "r²SCAN": -1.05, "PBEsol": -1.07}, "principal_values_in_HSE06_MHz": [7.44, 7.31, 4.05], "axis_of_b_in_HSE06": "0.77 0.48 -0.41"}, {"nucleus": "¹⁷O", "count": 1, "place_Å": "-2.39 0.24 3.31", "from_the_nearest_atom_with_the_most_spin_Å": 3.46, "neighbours": "2 Si at 1.58 to 1.61 Å", "spin_on_each_atom": {"HSE06": 0.012, "DD-PBE0": 0.009, "r²SCAN": 0.016, "PBEsol": 0.021}, "spin_in_its_sphere_in_HSE06": {"p": 0.011}, "isotropic_a_MHz": {"HSE06": -1.85, "DD-PBE0": -2.05, "r²SCAN": -2.73, "PBEsol": -1.27}, "core's_part_of_a_in_HSE06_MHz": 1.89, "axial_b_MHz": {"HSE06": -2.54, "DD-PBE0": -2.03, "r²SCAN": -3.07, "PBEsol": -3.81}, "principal_values_in_HSE06_MHz": [-6.93, 0.73, 0.66], "axis_of_b_in_HSE06": "-0.66 0.15 0.74", "quadrupole_coupling_eQVzz/h_MHz": {"HSE06": -5.2, "DD-PBE0": -5.32, "r²SCAN": -4.92, "PBEsol": -4.86}, "η_in_HSE06": 0.24}], "agreement_between_methods": {"about": "Each is against HSE06. The overlap is 1 − Σ|s − s′|/Σ(|s| + |s′|) over all atoms, and is 1 where their spins are the same. The counts and the mean are over the shells above that have a principal value of 5 MHz or more in HSE06, and the mean is of the changes' sizes, in the principal value whose axis lies nearest to that of HSE06's largest.", "DD-PBE0": {"overlap_of_the_atoms'_spins": 0.97, "shells_with_the_same_sign_of_a": "8 of 8", "same_strongest_shell": true, "mean_change_in_the_largest_principal_value_percent": 10}, "r²SCAN": {"overlap_of_the_atoms'_spins": 0.98, "shells_with_the_same_sign_of_a": "8 of 8", "same_strongest_shell": true, "mean_change_in_the_largest_principal_value_percent": 16}, "PBEsol": {"overlap_of_the_atoms'_spins": 0.94, "shells_with_the_same_sign_of_a": "8 of 8", "same_strongest_shell": true, "mean_change_in_the_largest_principal_value_percent": 17}}, "host_crystal": {"space_group": "P3_221", "primitive_cell_Å": ["4.9192 0.0000 0.0000", "-2.4596 4.2602 0.0000", "0.0000 0.0000 5.4160"], "supercell_matrix": [[-2, 1, 0], [-2, -3, 0], [2, 1, 2]], "nearest_image_Å": 13}, "run_times": ["a rough start in PBEsol or PBEsol+U, an HSE06 relaxation, and the couplings in HSE06 and then in the three other methods, in VASP (144 atoms): 5,186 s on 16 vCPUs (AMD EPYC)."]}